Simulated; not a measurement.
{"formula": "K3BAs2", "space_group": "C2/c", "property": "point defect", "of": {"defect": "O on As's site"}, "method": {"name": "r²SCAN+rVV10 supercell at one k-point, searched from several starting structures in PBEsol, corrected for its size, and set against HSE06's band edges", "program": "VASP 6.6.1, with our DFT code for the band edges and the permittivity, and pydefect 0.10.1 for the correction"}, "notes": ["Charges from +1 to −1 were calculated, in a supercell of 48 atoms whose images lie 10.5 Å apart. There, at one mean-value k-point, away from Γ, VASP relaxed ten defect structures with PBEsol, and then, with r²SCAN+rVV10, the best at each charge that the defect held. A relaxation stops, often at its first step in the second functional, once it is predicted to gain under 4 meV more in the first or 8 meV in the second, and that gain is counted. One that runs out of steps may have up to 50 meV left. The size correction (after Kumagai and Oba) uses a static permittivity of 6.6 to 11.4 by axis.", "The remaining notes are on the crystal's structure and ground state.", "The gap in r²SCAN+rVV10 is typically 20 to 30% too narrow, by our tests."], "caution": "Some of these results are doubtful; see the notes after them.", "structure": {"cell": {"a": 9.483, "b": 8.987, "c": 9.194, "beta": 111.88}, "sites": [["K", "4e", 0, 0.1475, 0.25], ["K", "8f", 0.2025, 0.4467, 0.982], ["B", "4e", 0, 0.7838, 0.25], ["As", "8f", 0.1324, 0.2214, 0.6424]], "relaxed_in": "r²SCAN+rVV10", "starting_structure": "a calculated one from the Materials Project"}, "values": {"host_band_gap_eV": 2.1, "stable_charges": [1, 0, -1], "transition_levels": [{"charges": "+1/0", "above_valence_band_eV": 1.71, "below_conduction_band_eV": 0.4}, {"charges": "0/-1", "above_valence_band_eV": 1.93, "below_conduction_band_eV": 0.17}], "formation_energy_with_fermi_level_at_valence_band_top_eV": {"+1": -0.25, "0": 1.46, "-1": 3.39}, "formation_energy_with_fermi_level_in_mid_gap_eV": 0.8, "growth_for_these_energies": {"favours_the_defect": "most", "chemical_potentials_from_elements_at_0_K_eV": {"O": -4.81, "As": -1.01}, "in_equilibrium_with": ["solid K₃As from the Materials Project", "solid B₆O from the Materials Project", "solid KBO₂ from the Materials Project"]}, "unpaired_electrons": {"+1": 0, "0": 1, "-1": 0}, "capture_of_a_carrier": {"charge_before": 0, "captures": "hole", "zero_phonon_line_eV": 1.71, "relaxation_energy_eV": 0.58, "mean_phonon_energy_meV": 35, "huang_rhys_factor": null, "classical_barrier_to_nonradiative_capture_eV": 0.54, "emission_peak_if_radiative_eV": 1.13, "emission_width_at_300_K_eV": 0.44}}, "ground_state": {"method": "r²SCAN+rVV10", "program": "our DFT code", "energy_above_hull_meV_per_atom": 0, "magnetic_order": "none"}, "notes_on_the_results": {"notes": ["Aligned by the mean electrostatic potential, HSE06's valence-band top lies 0.16 eV below r²SCAN+rVV10's, and its conduction-band bottom 0.14 eV above r²SCAN+rVV10's, whose gap is 1.81 eV with the supercell's settings. Unless it is said below, a deep level stays put while those edges move, so its depth changes by that edge's shift.", "At a charge of +1, it has 1 B at 1.27 Å, where As had 1 B at 1.87 Å, and lies 0.6 Å off the site, and one As atom has moved 1.2 Å towards the defect's site. At a charge of 0, with one unpaired electron and 61% of the atoms' spin on one O, five K, one As and one B, it has 1 B at 1.27 Å, where As had 1 B at 1.87 Å, and lies 1.2 Å off the site. At a charge of −1, it has 1 B at 1.32 Å, where As had 1 B at 1.87 Å, and lies 1.3 Å off the site, and one B atom has moved 1.0 Å towards the defect's site.", "At a charge of 0 the defect can capture a hole from the valence-band top, which frees 1.71 eV. The atoms then move, by 9.9 amu^½ Å in mass-weighted distance, and give 0.58 eV to phonons, so the emission peaks at 1.13 eV. Of that relaxation, 0.20 eV is the correction for the cell's size, mostly for the ions' polarisation beyond it. The motion and its forces are only those within the cell. By the forces that set off that motion, the phonons' mean energy is 35 meV, and so the Huang–Rhys factor is 17. That makes the band 0.34 eV wide at half its height in the cold, and 0.44 eV at 300 K. The two states' parabolas cross 0.54 eV up, which is the classical barrier to capture without light. Any error in HSE06's gap passes into these energies. Stiff modes rule the phonons' mean energy, and far softer ones the atoms' motion, so that Huang–Rhys factor can't be trusted. In our tests in GaN, this method's emission peaks were 0.15 to 0.9 eV too low.", "At a charge of −1 the extra electrons spread widely from each of the search's usual starting structures that settled in PBEsol, whose conduction band lies too low. So three distorted starting structures were relaxed again at a k-point where that band lies 0.33 eV higher. The lowest structure that kept those electrons localised was relaxed in r²SCAN+rVV10 at the usual k-point, and kept them there too.", "O₂ is taken as no richer than at 1000 K and 1 bar, and all else is at 0 K. With the Fermi level less than 0.25 eV above the valence-band top its energy is below zero, so it would form until it had pushed the Fermi level back.", "The charge 0 is stable by only 0.11 eV, which is within this method's error, so it may not be stable at all. Only the nearest neighbours are listed, so longer bonds may be left out."], "on_the_method": {"known_error": "Twenty donors' levels were 0.15 eV from measured ones on average, but the seven deeper than 0.1 eV were 0.4 off and the worst 1.4; formation energies were 0.5 eV off for Schottky and Frenkel pairs, nearly all in halides, and a like calculation of neutral oxygen vacancies was 0.8 eV off."}}, "run_times": {"this_property": ["Our DFT code, r²SCAN single point, 2 runs (12 atoms): 8 s (32 k-points) and 21 s (128 k-points) on 4 vCPUs (AMD EPYC).", "Our DFT code, r²SCAN single point with band energies (12 atoms, 32 k-points, bands at 72 k-points): 10 s on 16 vCPUs (AMD EPYC).", "Our DFT code, r²SCAN single point with band energies, 2 runs (12 atoms, 32 k-points): 11 s (bands at 15 k-points) and 15 s (bands at 21 k-points) on 4 vCPUs (AMD EPYC).", "Our DFT code, HSE06 single point with band energies (12 atoms, 45 k-points, bands at 4 k-points): 2.8 min on 16 vCPUs (AMD EPYC).", "Our DFT code, r²SCAN single point with band energies (12 atoms, 75 k-points, bands at 4 k-points): 11 s on 4 vCPUs (AMD EPYC).", "Our DFT code, r²SCAN DFPT Γ-point phonons, permittivity and Born charges with their ground state (12 atoms, 45 k-points, further k-points of its own for the field's response): 36 s on 16 vCPUs (AMD EPYC).", "pydefect, finite-size charge corrections, 12 runs: 1 to 3 s each on 4 vCPUs, summing to 25 s.", "Its runs, timed or not, include those on the perfect crystal, and any on an element, but not those behind its hull of competing phases."]}}